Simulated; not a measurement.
{"formula": "RbCeZnSe3", "space_group": "Cmcm", "property": "refractive index and optical absorption", "method": {"name": "r²SCAN+rVV10 by independent particles, moved to HSE06's gap, without excitons, local fields, phonons or spin–orbit coupling", "program": "dft", "known_error": "We have no test on magnets, and in our tests on 54 other crystals with direct gaps over 1.2 eV, it missed the refractive index measured below the gap by 3% on average."}, "notes": ["Spin–orbit coupling, which is left out, splits a partly filled f shell, and may change the gap and this spectrum markedly.", "The onsets share the error of HSE06's gap. We have no test on such magnets, and in our tests on 44 magnetic insulators of 3d metals HSE06 missed the measured gap by 0.7 eV on average.", "Coordinates of k are in the reciprocal axes of the conventional cell.", "The remaining notes are on the crystal's structure and ground state.", "r²SCAN leaves the 4f electron of trivalent Ce at the Fermi level, which can make an insulator a metal. A partly filled 4f shell has several states in r²SCAN, and a calculation can end in one that is up to 0.1 eV per atom above the lowest.", "r²SCAN+rVV10 can choose the wrong magnetic order, or give one to a crystal that really has none."], "caution": "Some of these results are doubtful; see the notes after them.", "structure": {"cell": {"a": 4.257, "b": 14.872, "c": 11.316}, "sites": [["Rb", "4c", 0, 0.2572, 0.25], ["Ce", "4a", 0, 0, 0], ["Zn", "4c", 0, 0.5397, 0.25], ["Se", "4c", 0, 0.9402, 0.25], ["Se", "8f", 0, 0.3718, 0.5697]], "relaxed_in": "r²SCAN+rVV10", "starting_structure": "a calculated one from the Open Quantum Materials Database"}, "values": {"refractive_index_at_long_wavelengths": 2.1, "electronic_permittivity": 4.43, "refractive_index_at_589_nm": 2.17, "refractive_index_at_589_nm_by_polarisation": {"along a": 2.21, "along b": 2.09, "along c": 2.2}, "birefringence_at_long_wavelengths": 0.102, "birefringence_at_589_nm": 0.119, "abbe_number": 24, "onset_of_direct_absorption_at_1_per_μm_eV": 3.18, "onset_above_band_gap_eV": 0.14, "onset_of_direct_absorption_at_10_per_μm_eV": 5.01, "direct_absorption_at_589_nm_per_μm": 0, "efficiency_of_an_ideal_solar_cell_0.5_μm_thick_by_direct_absorption_percent": 1.8}, "ground_state": {"method": "r²SCAN+rVV10", "program": "dft", "energy_above_hull_meV_per_atom": 7, "magnetic_order": "ferromagnetic", "kind_of_order_is_decided_in_this_method": false}, "notes_on_the_results": {"notes": ["Every transition is moved up by 2.12 eV, which makes the least direct gap 3.06 eV, as in HSE06. The band gap in HSE06 is 3.03 eV, and without a phonon or the flip of a spin nothing is absorbed between the two.", "The transition across r²SCAN+rVV10's least direct gap, at the zone-boundary point k = (0.5, 0.5, 0), is forbidden or nearly so: its Kane energy 2|p|²/m is under 0.01 eV. The first transition at that point whose mean Kane energy is 1 eV or more lies 2.65 eV higher.", "Some polarisation reaches 1 per μm at 3.11 eV, and each has done so by 3.87 eV. But they don't all reach it at once until 4.85 eV. By axis, it is first reached at 3.11 eV along a, 3.87 eV along b and 3.25 eV along c.", "Up to 10 eV, the mean ε₂, smoothed by 0.1 eV, has peaks of 7.5 at 6.8 eV and 7.6 at 8.5 eV.", "Sunlight (AM1.5G) offers 1.7 mA/cm² above the band gap of 3.03 eV, of which a film 500 nm thick on a mirror, with no reflection at its front, absorbs 0.7. With only the radiative loss of a perfect absorber with that gap, a film's efficiency would be 1.8%. That is as uncertain as the absorption near the edge.", "The shift exceeds the gap that it corrects, so the strength of the absorption near the edge is uncertain. Where that absorption is strong, the index is uncertain too, even at long wavelengths. In a magnet one shift for all transitions is crude, and those within an ion's own shell, which colour many such crystals, are missing. r²SCAN+rVV10 misplaces the f levels of Ce, so the transitions from or to them are unreliable.", "The remaining notes are on the crystal's structure and ground state.", "The magnetic order is undecided, since the lowest states are too close to rank with confidence.", "The magnetic order is in doubt, since the runs that ranked the orders may have filled the orbitals differently.", "Beside the open 4f shell of trivalent Ce, the gap in r²SCAN+rVV10 usually opens at the 4f levels, and one of this size was typically a third of HSE06's in our tests."]}, "run_times": {"this_property": ["HSE06 single point with band energies (12 atoms, 24 k-points, bands at 3 k-points, spin-polarised): 3.5 min on 16 vCPUs (AMD EPYC).", "r²SCAN+rVV10 single point with independent-particle optics, 2 runs (12 atoms, 120 k-points, spin-polarised): 62 s (1 k-point for the optics, 44 empty bands) and 7.3 min (88 empty bands, k·p interpolation between the k-points) on 16 vCPUs (AMD EPYC).", "Together these used 3.1 vCPU-hours."]}}